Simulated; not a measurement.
{"formula": "Cs2RbInCl6", "space_group": "Pmmn", "property": "Bader charges", "method": {"name": "r²SCAN+rVV10, with Bader's analysis of the density", "program": "our DFT code", "known_error": "In our tests on over 100 crystals, our DFT code's and VASP's mean charges of an element differed by 0.01 e in the median, and by about 0.3 e at most, in perchlorates, where our DFT code's match a calculation with all the electrons."}, "notes": ["A Bader charge is not an oxidation state: in a salt it's usually smaller, and in an alloy it also counts how the atoms share the space.", "Our own script averages the atoms' charges, and gives any maximum of the density on a bond between two like atoms of a non-metal or metalloid to those atoms.", "The remaining notes are on the crystal's structure and ground state.", "The gap of a halide in r²SCAN+rVV10 is typically 25 to 35% too narrow, by our tests."], "structure": {"origin_choice": 2, "cell": {"a": 7.53, "b": 11.05, "c": 8.297}, "sites": [["Cs", "4e", 0.25, 0.017, 0.2126], ["Rb", "2a", 0.25, 0.25, 0.7114], ["In", "2b", 0.25, 0.75, 0.7832], ["Cl", "4e", 0.25, 0.5224, 0.7875], ["Cl", "4f", 0.5111, 0.25, 0.4269], ["Cl", "4f", 0.5158, 0.25, 0.9982]], "relaxed_in": "r²SCAN+rVV10", "starting_structure": "a calculated one from the Alexandria database"}, "values": {"mean_charges_e": {"Cs": 0.89, "Rb": 0.85, "In": 1.76, "Cl": -0.73}, "mean_basin_volumes_Å3": {"Cs": 41.0, "Rb": 26.4, "In": 13.3, "Cl": 34.7}}, "ground_state": {"method": "r²SCAN+rVV10", "program": "our DFT code", "energy_above_hull_meV_per_atom": 28, "magnetic_order": "none"}, "notes_on_the_results": {"notes": ["The basins leave out 4% of the cell, where the density is under 0.001 electrons per bohr³."]}, "run_times": {"this_property": ["Our DFT code, r²SCAN+rVV10 single point with Bader charges (20 atoms, 72 k-points): 21 s on 16 vCPUs (Intel Xeon)."]}}